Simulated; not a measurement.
{"formula": "Ca2GaBiAs", "space_group": "P2_1/m", "property": "relaxed structure and formation energy", "method": {"name": "r²SCAN+rVV10", "program": "dft"}, "notes": ["A learned potential took the relaxation's first steps, and DFT finished it. No distortion of lower symmetry was looked for, except any that an order of spins or orbitals brings, so the crystal may be unstable against one.", "The values with spin–orbit coupling rest on a further run, with no atom moved. All the others leave it out.", "The hull is built from a list of measured and predicted phases of these elements, in the same method. Most of those were relaxed by a learned potential and then loosely by DFT, which in a few left the potential's cell as it was.", "Without spin–orbit coupling, which lowers free atoms of Tl, Pb, Bi and Po, the cohesive energy is too high.", "The states at the Fermi level are averaged over about 0.1 eV.", "A label such as Ca1 counts that element's sites, in the structure's order.", "Our list of phases has no other structure of this formula, so none was compared."], "values": {"formation_energy_eV_per_atom": -0.842, "energy_above_hull_meV_per_atom": 117, "cohesive_energy_eV_per_atom": 3.46, "band_gap_eV": 0.0, "states_at_fermi_level_per_eV_per_atom": 0.41, "unenhanced_sommerfeld_coefficient_mJ_per_K2_per_mol_of_atoms": 0.97, "density_g_per_cm3": 5.09, "volume_Å3_per_atom": 28.3, "magnetic_order": "none", "formation_energy_with_spin_orbit_eV_per_atom": -0.834, "band_gap_with_spin_orbit_eV": 0.0, "states_at_fermi_level_with_spin_orbit_per_eV_per_atom": 0.42, "dimensions_of_bonding": 3, "is_polar": false, "nearest_neighbours_Å": {"Ga–As": 2.39, "Ga–Bi": 2.75, "Ca–As": 2.86}, "neighbours": {"Ca1": "3 As (1 at 2.86 and 2 at 2.98 Å), 3 Ga (1 at 3.05 and 2 at 3.29 Å) and 2 Bi at 3.75 Å [1 more Bi at 4.11 Å]", "Ca2": "2 As at 2.88 Å (98° apart), 4 Bi (2 at 3.37, 1 at 3.44 and 1 at 3.85 Å), 3 Ga (1 at 3.65 and 2 at 3.67 Å) and 1 Ca at 3.84 Å", "Ga": "1 As at 2.39 Å, 2 Bi at 2.75 Å and 1 Ca at 3.05 Å", "Bi": "2 Ga at 2.75 Å (104° apart) and 6 Ca at 3.37 to 3.85 Å [1 more Ca at 4.11 Å]", "As": "1 Ga at 2.39 Å and 5 Ca (1 at 2.86, 2 at 2.88 and 2 at 2.98 Å) [AsGaCa₅ octahedron, angles 75 to 110°]"}, "lowest_mixture_of_other_formulas": [{"formula": "CaGaAs", "space_group": "Cmcm", "share_of_atoms": 0.386, "formation_energy_eV_per_atom": -0.959, "structure_is_by_analogy": true}, {"formula": "Ca5Ga2Bi6", "space_group": "Pbam", "share_of_atoms": 0.248, "formation_energy_eV_per_atom": -0.751, "structure_is_by_analogy": true}, {"formula": "Ca11GaBi9", "space_group": "Iba2", "share_of_atoms": 0.2, "formation_energy_eV_per_atom": -1.006, "structure_is_by_analogy": true}, {"formula": "Ca3GaAs3", "space_group": "Pnma", "share_of_atoms": 0.167, "formation_energy_eV_per_atom": -1.21, "structure_is_from": "the Materials Project"}], "energy_above_that_mixture_meV_per_atom": 117}, "structure": {"cell": {"a": 7.185, "b": 4.336, "c": 9.463, "beta": 106.24}, "sites": [["Ca", "2e", 0.2302, 0.25, 0.4894], ["Ca", "2e", 0.2329, 0.25, 0.8954], ["Ga", "2e", 0.4931, 0.25, 0.2865], ["Bi", "2e", 0.7362, 0.25, 0.8263], ["As", "2e", 0.8344, 0.25, 0.3137]], "relaxed_in": "r²SCAN+rVV10", "before_relaxation": {"source": "a calculated one from the Alexandria database", "space_group": "P2_1/m", "cell": {"a": 7.264, "b": 4.417, "c": 9.518, "beta": 106.12}, "sites": [["Ca", "2e", 0.2297, 0.25, 0.4923], ["Ca", "2e", 0.2385, 0.25, 0.897], ["Ga", "2e", 0.493, 0.25, 0.287], ["Bi", "2e", 0.7388, 0.25, 0.8227], ["As", "2e", 0.8364, 0.25, 0.311]]}}, "notes_on_the_results": {"notes": ["Through its 3 As, Ca1 shares edges with 3 Ca, and corners with 6 Ca (Ca–As–Ca 93 to 162°). Through its 2 As, Ca2 shares an edge with 1 Ca, and corners with 6 Ca (Ca–As–Ca 98 to 162°). That count leaves out Ga and Bi.", "The formation energy is relative to fcc Ca, α-Ga, rhombohedral Bi and grey As.", "No moments survive from a start with parallel spins."], "on_the_method": {"known_error": "On compounds with a large volume per atom in our tests, it missed measured formation enthalpies by 0.06 eV per atom and volumes by 1.7% on average. Its competing phases and elements may have used any of our builds. Put on one zero, their energies agreed within 0.13 meV per atom in nine of ten, but about one magnetic run in fifty ended in another state."}}, "run_times": {"relaxation_and_ground_state": ["The learned potential PET-MAD, first guess at the structure, which DFT may not use (10 atoms): 11 s on 4 vCPUs (AMD EPYC).", "r²SCAN+rVV10 single point, 2 runs (10 atoms): 12 s (120 k-points, light settings) and 33 s (36 k-points, spin-polarised) on 4 vCPUs (Intel Xeon).", "r²SCAN+rVV10 single point, 2 runs (10 atoms): 5 s (120 k-points, spin-polarised, light settings) and 25 s (320 k-points) on 16 vCPUs.", "r²SCAN+rVV10 relaxation (10 atoms, 140 k-points, 8 steps): 28 s on 16 vCPUs (Intel Xeon).", "r²SCAN+rVV10 single point with band energies (10 atoms, 168 k-points, bands at 234 k-points): 19 s on 16 vCPUs (Intel Xeon).", "r²SCAN+rVV10 single point with density of states (10 atoms, 72 k-points, 576-point k-mesh for the density of states): 17 s on 16 vCPUs (Intel Xeon).", "r²SCAN+rVV10+SOC single point with density of states (10 atoms, 72 k-points, 576-point k-mesh for the density of states): 62 s on 16 vCPUs (Intel Xeon).", "Together these used 45 vCPU-minutes."]}}